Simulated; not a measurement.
{"material": "amorphous Sb₂₆Te₇₄", "nominal_atomic_percent": {"Sb": 26.0, "Te": 74.0}, "how_its_cells_were_made": "A learned potential (a NEP) cooled 6 melts of about 100 atoms (starting temperature 1200 K) at 0.7 to 2.1 K/ps, under 0.3 GPa, and another, PET-MAD, annealed them. VASP, in r²SCAN+rVV10 without spin, then relaxed each glass's atoms and volume at 0 K. The melts were cooled under a load, which was chosen to bring six trial glasses near their measured densities. So fast a quench leaves more disorder than a real glass has, and the composition may really crystallise or unmix.", "remarks": ["Some of these results are doubtful; see the notes after them."], "cells": 5, "density": {"method": "The volume that VASP's r²SCAN+rVV10 gave after the learned potential's quench.", "known_error": "It was about 4% under the measured density in 32 chalcogenide glasses and films.", "g_per_cm3": 5.91}, "thermal_conductivity": {"method": "Calculated by the harmonic theory of Allen and Feldman, in r²SCAN+rVV10 without spin, by our plane-wave PAW DFT code. That relaxed each cell's atoms again at its volume, to 0.003 eV/Å, and found its force constants by perturbation theory, at 300 eV and Γ. They were interpolated to 4×4×4 wavevectors. The long-ranged forces of the Born charges are left out in every cell, where the filled and empty levels at that k-point, which may be a defect's, lie within 0.5 eV, and the levels there are smeared by 0.05 eV. A mode's diffusivity sums its couplings to the others by the heat flux, and we gave that sum's delta function a Gaussian's standard deviation of 0.25 to 0.26 meV, which is four spacings of the lower half of the modes. The modes have Bose–Einstein statistics, and the structure is frozen at every temperature. Anharmonicity, the long free paths of sound waves, any electrons' heat and a film's interfaces are left out. In cell 3, the few modes under 5 cm⁻¹ are counted as carrying no heat, since the interpolation doesn't give them reliably. We do that in any cell where they would carry over a tenth of it.", "known_error": "It usually reads low, and it failed its check on changes. For about 35 chalcogenide glasses and films at room temperature, it gave a median of about 0.75 of the measured value, and 0.6 to 1.15 for eight in ten. Most bulk selenides read about 0.7, as did Ge₂Sb₂Te₅, the best-measured film, while one laboratory's films and two Te-rich glasses mostly read high. It followed the changes among bulk Ge–Ga–Se glasses, but among like tellurides it did worse than assuming none. Other temperatures are unchecked, and many such glasses soften or crystallise below 600 K.", "numerical_tests": "In tests on about ten chalcogenide cells, another k-point moved the value at 300 K by up to 4%, and the recommended 500 eV by about 1% at most. Leaving out the Born charges' forces lowered it by 2 to 6%. VASP's force constants, with our own sum, gave 7% more in one cell. Twice the atoms moved GeSe₂'s by −1 ± 3%.", "cautions": ["Some of these results are doubtful; see the notes after them."], "at_300_k_w_per_m_k": 0.161, "its_standard_error_over_the_cells": 0.004, "by_cell_at_300_k_w_per_m_k": {"1": 0.149, "2": 0.167, "3": 0.152, "4": 0.166, "5": 0.171}, "thermal_diffusivity_at_300_k_mm2_per_s": 0.14, "by_temperature_w_per_m_k": {"100 K": 0.151, "150 K": 0.157, "200 K": 0.159, "250 K": 0.16, "300 K": 0.161, "400 K": 0.162, "500 K": 0.162, "600 K": 0.162}, "notes_on_the_results": {"cautions": ["In cells 2, 3 and 5, some interpolated modes away from Γ are imaginary, and are left out.", "With the modes under 5 cm⁻¹ left in, halving or doubling the Gaussian changes the value at 300 K by 44% in cell 3. Without them its effect is untested."]}}, "minimum_thermal_conductivity": {"method": "Cahill and Pohl's formula, for comparison, with the speeds of sound from Voigt's averages of VASP's r²SCAN+rVV10 elastic constants. For those a learned potential proposed how the ions follow a strain.", "known_error": "It reads high. For about 35 chalcogenides, the value at 300 K was a median 1.3 times the measured one, and 1.1 to 2.1 for eight in ten. Such cells' Young's moduli average about 14% under the measured ones, so the speeds are probably a little low.", "longitudinal_and_transverse_speeds_km_per_s": [2.25, 1.19], "at_300_k_w_per_m_k": 0.24, "at_high_temperature_w_per_m_k": 0.24}, "thermodynamics": {"method": "Our harmonic sums over the same r²SCAN+rVV10 modes of our DFT code, at constant volume.", "known_error": "They weren't checked against measurements. They leave out anharmonicity, expansion, the glass transition and the configurational entropy.", "heat_capacity_j_per_g_k": {"100 K": 0.17, "150 K": 0.184, "200 K": 0.19, "250 K": 0.193, "300 K": 0.194, "400 K": 0.196, "500 K": 0.196, "600 K": 0.197}, "vibrational_entropy_at_300_k_j_per_k_and_mole_of_atoms": 51.3, "zero_point_energy_mev_per_atom": 16.1}, "vibrations": {"method": "Our sums over the same harmonic r²SCAN+rVV10 modes and Allen–Feldman diffusivities of our DFT code, with the cells pooled. A participation ratio is 1 where all atoms share a mode's energy equally.", "known_error": "They weren't checked against measurements. In four cells of various glasses, VASP's wavenumbers agreed within about 5 cm⁻¹ (root mean square). So small a cell describes the lowest band poorly, and overstates a localised mode's participation ratio.", "columns": ["per cent of the modes", "their mean diffusivity in mm²/s", "per cent of the conductivity at 300 K", "their mean participation ratio at Γ"], "by_wavenumber_per_cm": {"0 to 20": [3.8, 0.511, 14.0, 0.44], "20 to 40": [13.7, 0.27, 26.8, 0.52], "40 to 60": [17.6, 0.187, 23.8, 0.51], "60 to 80": [16.0, 0.132, 15.2, 0.44], "80 to 100": [11.6, 0.086, 7.2, 0.3], "100 to 120": [9.3, 0.066, 4.3, 0.22], "120 to 140": [9.2, 0.062, 4.0, 0.26], "140 to 160": [11.4, 0.045, 3.6, 0.23], "160 to 180": [7.2, 0.021, 1.0, 0.14], "180 to 200": [0.2, 0.003, 0.0, 0.03]}}, "notes_on_the_results": {"remarks": ["2 of the 6 melts showed Bragg peaks at first, and ended amorphous only when cooled again, faster.", "1 of the 6 melts ended with crystallites or stacked layers, and is left out."]}, "run_times": ["r²SCAN+rVV10 relaxation, perturbation theory and Allen–Feldman sums in our DFT code, 5 runs (100 atoms): 3,285 to 3,501 s each on 16 vCPUs (AMD EPYC)."]}